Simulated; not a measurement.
{"formula": "Na2Ti2Sb2O", "space_group": "I4/mmm", "property": "relaxed structure and ground state", "method": {"name": "rev-vdW-DF2", "program": "VASP 6.6.1", "in_general": "The crystal is relaxed with density functional theory in VASP, a plane-wave PAW code, using rev-vdW-DF2, a nonlocal van der Waals functional, with spin. DFT starts from a learned potential's guess (PET-MAD or PET-OMat) where that lies near the starting structure, and from the starting structure too where the guess goes far. A few collinear magnetic orders are tried wherever a moment survives, and the relaxation keeps the starting symmetry unless such an order lowers it. All this is at 0 K, for perfectly ordered crystals, without zero-point energy, spin–orbit coupling or a Hubbard U. VASP gives the energies, forces and stresses, and our own optimiser moves the atoms and the cell, with the stress corrected for the finite cutoff."}, "structure": {"cell": {"a": 4.118, "c": 16.678}, "sites": [["Na", "4e", 0, 0, 0.1836], ["Ti", "4c", 0, 0.5, 0], ["Sb", "4e", 0, 0, 0.3785], ["O", "2a", 0, 0, 0]], "relaxed_in": "rev-vdW-DF2", "starting_structure": "a measured one from the Crystallography Open Database", "before_relaxation": {"space_group": "I4/mmm", "cell": {"a": 4.153, "c": 16.56}, "sites": [["Na", "4e", 0, 0, 0.1812], ["Ti", "4c", 0, 0.5, 0], ["Sb", "4e", 0, 0, 0.3785], ["O", "2a", 0, 0, 0]]}}, "values": {"volume_Å3_per_atom": 20.2, "density_g_per_cm3": 4.71, "formation_energy_eV_per_atom": -1.143, "band_gap_eV": 0.0, "magnetic_order": "none"}, "measured": ["Measured at an unlisted temperature: a = 4.153 Å and c = 16.560 Å (Ozawa et al., Journal of Solid State Chemistry 153, 275, 2000; COD 1521710). The relaxed volume is 1.0% smaller. In the measured cell, the relaxed fractional coordinates put every atom within 0.04 Å of its measured place."], "notes_on_the_results": {"notes": ["Relaxed Na₂Ti₂Sb₂O: space group I4/mmm, 7 atoms in the primitive cell, 20.20 Å³ per atom, 4.71 g/cm³", "Neighbours: Na has 1 O at 3.06 Å and 5 Sb (4 at 3.09 and 1 at 3.25 Å). Ti has 2 O at 2.06 Å (180° apart), 4 Sb at 2.89 Å and 4 Ti at 2.91 Å. Sb has 4 Ti at 2.89 Å and 5 Na (4 at 3.09 and 1 at 3.25 Å). O has 4 Ti at 2.06 Å and 2 Na at 3.06 Å [OTi₄ square]. The shortest Na–Na distance is 3.66 Å and Na–Ti 3.69 Å.", "Formation energy: −1.143 eV per atom, from bcc Na (space group Im-3m), ω-Ti (space group P6/mmm; rev-vdW-DF2 puts this form 11 meV per atom lower than hcp Ti), rhombohedral Sb (space group R-3m) and O₂ molecules.", "Magnetism: no moments. The relaxation ended with a net 0.14 μB in its cell of 7 atoms, which counts as only a trace, so the final run had no spin.", "Band gap (rev-vdW-DF2): none, so it is a metal. The density of states at the Fermi level, averaged over about 0.1 eV, is 0.62 per eV per atom."]}, "run_times": {"this_calculation": ["VASP, rev-vdW-DF2 single point, 2 runs (7 atoms): 54 s (36 k-points, spin-polarised, light settings) and 95 s (400 k-points) on 16 vCPUs.", "The learned potential PET-OMat, finite-difference Hessian to precondition DFT's relaxation (7 atoms): 11 s on 4 vCPUs (AMD EPYC).", "VASP, rev-vdW-DF2 relaxation (7 atoms, 147 k-points, spin-polarised, 4 steps): 3.7 min on 16 vCPUs (AMD EPYC).", "VASP, rev-vdW-DF2 single point with band energies (7 atoms, 400 k-points, bands at 87 k-points): 2.0 min on 16 vCPUs (Intel Xeon).", "Together these used 2.2 vCPU-hours."]}}